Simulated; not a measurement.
{"formula": "Ca3Ni6Sn5", "space_group": "Immm", "property": "Mössbauer parameters", "of": {"nucleus": "119Sn"}, "method": {"name": "r²SCAN", "program": "dft", "known_error": "In our tests its isomer shifts missed 27 measured ones by 0.12 mm/s on average, and its splittings were typically a quarter off, and too large for tin(II)."}, "notes": ["The parameters are for atoms at rest. Velocities are for the γ ray of 23.87 keV. The splitting has the sign of eQVzz, for the excited level's tabulated quadrupole moment Q of −132 mb (Stone, IAEA, INDC(NDS)-0833, 2021). A site's number counts its element's sites in the structure's order.", "The isomer shift is against CaSnO₃ or SnO₂, from the density at the nucleus by a straight line that is fitted to the measured shifts of 27 sites. How well it ranks similar crystals hasn't been tested.", "Spin–orbit coupling is left out, which can move the gradients at and beside Sn. In our tests it moved some heavy elements' by next to nothing, and Bi's in Bi₂Se₃ by over half.", "Where the asymmetry is near 1, the signs and Vzz's axis say little."], "structure": {"cell": {"a": 4.292, "b": 9.872, "c": 12.34}, "sites": [["Ca", "2a", 0, 0, 0], ["Ca", "4i", 0, 0, 0.3088], ["Ni", "4h", 0, 0.1818, 0.5], ["Ni", "8l", 0, 0.2809, 0.1095], ["Sn", "2d", 0.5, 0, 0.5], ["Sn", "8l", 0, 0.3314, 0.3273]], "relaxed_in": "r²SCAN", "starting_structure": "a guess, made by putting other elements into another crystal's structure, and relaxing or resizing it with learned potentials"}, "values": {"sites": {"Sn1": {"isomer_shift_mm_per_s": 1.54, "quadrupole_splitting_mm_per_s": 0.82, "Vzz_1e21_V_per_m2": -8.89, "asymmetry": 0.87, "Vzz_axis": "along b"}, "Sn2": {"isomer_shift_mm_per_s": 1.89, "quadrupole_splitting_mm_per_s": -1.57, "Vzz_1e21_V_per_m2": 18.9, "asymmetry": 0.07, "Vzz_axis": "at 80° to its shortest bond (to Ni)"}}, "mean_isomer_shift_mm_per_s": 1.82}, "ground_state": {"method": "r²SCAN", "program": "dft", "energy_above_hull_meV_per_atom": 9, "magnetic_order": "none"}, "notes_on_the_results": {"notes": ["By Löwdin's projections, Sn1's valence shell holds 1.40 s and 3.24 p electrons, of which the p orbital along the axis of Vzz holds 1.12 electrons, and the two across it 1.06 each on average; Sn2's valence shell holds 1.46 s and 3.04 p electrons, of which the p orbital along the axis of Vzz holds 0.90 electrons, and the two across it 1.07 each on average. These counts move charge from anions to cations, so they compare only between sites with like neighbours, and to about 0.03 electron. In our tests an imbalance of under 0.2 electron followed the gradient poorly. In a few test crystals an s electron was worth about +3.6 mm/s of shift, and a p electron −0.4."]}, "run_times": {"this_property": ["r²SCAN single point with electric field gradients, 2 runs (14 atoms): 15 s (375 k-points) and 25 s (768 k-points) on 16 vCPUs (AMD EPYC).", "r²SCAN single point (14 atoms, 375 k-points): 29 s on 16 vCPUs (AMD EPYC).", "Together these used 18 vCPU-minutes."]}}